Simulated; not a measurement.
{"subject": "SiGe with Se on 6.25% of the Ge sites (1.5×10²¹ cm⁻³)", "series": ["Dopants on 6.25% of the Ge sites of SiGe (1.5×10²¹ cm⁻³)", "Se on Ge in SiGe"], "host": {"name": "SiGe", "space_group": "F-43m", "conventional_vectors_ang": {"a": [5.547, 0.0, 0.0], "b": [0.0, 5.547, 0.0], "c": [0.0, 0.0, 5.547]}, "about": "Its lattice was relaxed beforehand in our DFT code, with r²SCAN. It's an ordered model of an alloy whose real crystals are usually disordered.", "conduction_edge_at": "0.83 of the way from Γ to X", "valence_edge_at": "Γ"}, "cell": {"about": "One neutral dopant in a periodic cell with the undoped lattice, so the dopants form an ordered array, all of them substitutional, with no pairs, clusters or compensating defects. It doesn't show whether so much can be dissolved, or how much of it would be active in a real sample. In particular, one neutral dopant can't form a negative DX centre by taking another's electron.", "formula": "Ge15Si16Se", "nearest_dopants_apart_ang": 9.6, "vectors_ang": [[-5.547, 5.547, 5.547], [5.547, -5.547, 5.547], [5.547, 5.547, -5.547]]}, "structure": {"method": "r²SCAN in VASP 6.6.1 (our patched build), on a k-mesh of 3×3×3, through Γ, with our own optimiser. PBEsol first relaxed 6 starts with no symmetry in a cell of 64 atoms: the dopant on its site, with its neighbours moved out or in, with a bond broken in either of two ways, and shaken. r²SCAN then relaxed the lowest few there, each with the symmetry that it nearly had, and the best once more with no symmetry and a bond stretched. The lowest, and up to three others that might be lower at this concentration, were then relaxed in this cell. A form with less symmetry is taken only if it's lower by about 0.03 eV. In r²SCAN, a dopant whose valence differs from the replaced atom's began with a moment, and unless one is given lost it, or was lower without it. A hybrid's own relaxation, which wasn't run, might trap a carrier that this leaves free.", "known_error": "The search can miss a lower form for a dopant with two or more spare electrons. ", "site": "Ge site, beside 4 Si", "point_group": "-43m", "keeps_the_site's_symmetry": true, "dopant's_move_ang": 0.0, "bonds_ang": ["Si 2.557", "Si 2.557", "Si 2.557", "Si 2.557"], "the_replaced_atom's_bonds_ang": ["Si 2.402", "Si 2.402", "Si 2.402", "Si 2.402"], "atoms_near_the_dopant_ang": ["Se 0.000 0.000 0.000", "Si 1.476 -1.476 -1.476", "Si -1.476 -1.476 1.476", "Si -1.476 1.476 -1.476", "Si 1.476 1.476 1.476", "Ge 0.019 -2.785 2.785", "Ge 0.019 2.785 -2.785", "Ge -2.785 0.019 2.785", "Ge 2.785 2.785 -0.019", "Ge 2.785 -0.019 2.785", "Ge -2.785 2.785 0.019", "Ge -0.019 2.785 2.785", "Ge -0.019 -2.785 -2.785", "Ge 2.785 0.019 -2.785", "Ge 2.785 -2.785 0.019", "Ge -2.785 -0.019 -2.785", "Ge -2.785 -2.785 -0.019"]}, "lattice_strain": {"method": "r²SCAN in VASP 6.6.1 (our patched build): the doped cell's stress, less the undoped cell's and corrected for the plane waves' cutoff and the forces left on its atoms, over the host's stiffness. This is the strain that would free the cell, to first order, averaged over the dopant's orientations. It includes the free carriers' own effect. The bands below are at the undoped lattice, and the gap's further change is the undoped host's under this strain, in r²SCAN.", "known_error": "Against measured lattices, for 17 dopants in Si, Ge, diamond, GaAs, GaSb and two oxides, the median error in the strain over the dopants' density was 0.25 Å³, or 9%, with every sign right, which passed our check. In those oxides, Nb's in SrTiO₃ was 1% too large, and Sn's in In₂O₃ 37% too small. It has no layered host.", "mean_linear_strain_percent": 0.237, "linear_strain_over_the_dopants'_density_ang3": 1.62, "gap's_further_change_eV": 0.011}, "bands": {"method": "Each method is a self-consistent run in VASP 6.6.1 (our patched build) on the structure above, with a Gaussian smearing of 0.08 eV and no spin–orbit coupling. Our own script unfolds its orbitals by projecting them on the host's Bloch states. A doped cell's band edge is where most of the weight of the host's edge state has gone, so the dopant's own states may lie in the gap beyond it. Where the dopant splits degenerate states, an edge or valley is the mean of those that fold onto one k-point of the cell. Changes are from the same cell with no dopant, and an edge's own shift is against the mean potential at the cores of the host's atoms beyond the dopant's neighbours. A share on an atom is that of the weight within all the atoms' spheres. Carriers count as free where over half of their orbital (or 35%, if that gives a whole number of them) lies on the host's few states nearest the edge, or nearly all on its nearest dozen, and the edge itself holds some. Two filled orbitals that share one such state evenly count as one. The plane waves reach 330 eV, with the PAW files Ge_GW, Se_GW and Si_GW. Levels are from the doped cell's valence edge, and their ranges are over the k-points that were run. The dopant's own are the states with over a quarter of their weight on it, within the energies that were looked at. For these levels, an edge that isn't well defined is taken as the undoped cell's, aligned by the potential at the cores, or, in a cell with no free carriers or partly filled band, as its lowest empty level, if that is higher.", "known_error": "Which of a dopant's carriers are bound, and its own levels, weren't checked against measurements, and one dopant in a cell can't be a mixture of charge states. Mo on 6.25% of In₂O₃'s In sites has no free electrons here in HSE06, though measured Mo-doped films have 2 to 5×10²⁰ cm⁻³. In our tests on F in ZnO and Al in Si, a cutoff of 620 eV with finer grids moved the meta-GGAs' change of gap, Fermi level and mass by at most 1%. For Al in 54 atoms of Si, a finer k-mesh moved HSE06's by 3%, 1% and under 1%. The array's shape matters. For 147 dopants in two shapes of cell, scaled to one concentration, r²SCAN's change of gap differed by a median of 0.012 eV (28% of it), and for one in ten by over 0.04 eV, or more than its own size.", "HSE06, a screened hybrid": {"k_mesh": "2×2×2, shifted off Γ", "spin": "It was run without spin.", "outcome": "The dopant mixes so strongly with the host's conduction band that its electrons are neither clearly free nor clearly bound, so they are given no number, Fermi level or mass.", "undoped_gap_eV": 1.091, "conduction_edge": {"note": "It isn't well defined, since the dopant spreads its weight over levels that lie well apart.", "split_between": [{"shift_eV": -0.464, "weight_percent": 58}, {"shift_eV": 0.22, "weight_percent": 36}]}, "valence_edge": {"shift_eV": -0.188, "weight_kept_percent": 94, "on_the_dopant_percent": 3.1}, "gap_between_the_cell's_filled_and_empty_bands_at_the_k_points_run_eV": 0.081, "next_valleys": [{"band": "conduction", "at": "L", "from_the_edge_when_undoped_eV": 0.426, "change_eV": null}], "impurity_bands_in_the_gap": [{"range_at_its_few_k_points_eV": [0.49, 1.29], "on_the_dopant_percent": 12, "on_its_neighbours_percent": 32, "can_hold_electrons": 2}], "energies_looked_at_eV": [-1.1, 3.2], "notes": ["Its k-mesh is too coarse to give a wide band's mean level or filling, and may part one such band into several entries."]}, "r²SCAN, a meta-GGA": {"k_mesh": "6×6×6, shifted off Γ", "spin": "It was run without spin.", "outcome": "The dopant mixes so strongly with the host's conduction band that its electrons are neither clearly free nor clearly bound, so they are given no number, Fermi level or mass.", "undoped_gap_eV": 0.774, "conduction_edge": {"note": "It isn't well defined, since the dopant spreads its weight over levels that lie well apart.", "split_between": [{"shift_eV": -0.341, "weight_percent": 64}, {"shift_eV": 0.257, "weight_percent": 31}]}, "valence_edge": {"shift_eV": -0.189, "weight_kept_percent": 94, "on_the_dopant_percent": 3.4}, "gap_between_the_cell's_filled_and_empty_bands_at_the_k_points_run_eV": -0.01, "next_valleys": [{"band": "conduction", "at": "L", "from_the_edge_when_undoped_eV": 0.421, "change_eV": null}], "impurity_bands_in_the_gap": [{"mean_eV": 0.86, "range_eV": [0.34, 1.08], "filled_percent": 97, "on_the_dopant_percent": 14, "on_its_neighbours_percent": 37, "can_hold_electrons": 2}], "energies_looked_at_eV": [-1.0, 2.8], "notes": ["The cell's own gap is negative, as its filled and empty bands overlap."]}, "TASK, a meta-GGA made for band gaps": {"k_mesh": "6×6×6, shifted off Γ", "spin": "It was run without spin.", "outcome": "The dopant mixes so strongly with the host's conduction band that its electrons are neither clearly free nor clearly bound, so they are given no number, Fermi level or mass.", "undoped_gap_eV": 1.105, "conduction_edge": {"note": "It isn't well defined, since the dopant spreads its weight over levels that lie well apart.", "split_between": [{"shift_eV": -0.455, "weight_percent": 56}, {"shift_eV": 0.243, "weight_percent": 40}]}, "valence_edge": {"shift_eV": -0.203, "weight_kept_percent": 94, "on_the_dopant_percent": 3.4}, "gap_between_the_cell's_filled_and_empty_bands_at_the_k_points_run_eV": 0.104, "next_valleys": [{"band": "conduction", "at": "L", "from_the_edge_when_undoped_eV": 0.541, "change_eV": null}], "impurity_bands_in_the_gap": [{"mean_eV": 1.11, "range_eV": [0.54, 1.3], "filled_percent": 99, "on_the_dopant_percent": 14, "on_its_neighbours_percent": 38, "can_hold_electrons": 2}], "energies_looked_at_eV": [-1.1, 3.1]}, "LAK, a meta-GGA made for gaps and bonding": {"k_mesh": "6×6×6, shifted off Γ", "spin": "It was run without spin.", "outcome": "The dopant mixes so strongly with the host's conduction band that its electrons are neither clearly free nor clearly bound, so they are given no number, Fermi level or mass.", "undoped_gap_eV": 1.112, "conduction_edge": {"note": "It isn't well defined, since the dopant spreads its weight over levels that lie well apart.", "split_between": [{"shift_eV": -0.389, "weight_percent": 58}, {"shift_eV": 0.218, "weight_percent": 36}]}, "valence_edge": {"shift_eV": -0.185, "weight_kept_percent": 95, "on_the_dopant_percent": 3.2}, "gap_between_the_cell's_filled_and_empty_bands_at_the_k_points_run_eV": 0.114, "next_valleys": [{"band": "conduction", "at": "L", "from_the_edge_when_undoped_eV": 0.45, "change_eV": null}], "impurity_bands_in_the_gap": [{"mean_eV": 1.11, "range_eV": [0.63, 1.29], "filled_percent": 99, "on_the_dopant_percent": 15, "on_its_neighbours_percent": 39, "can_hold_electrons": 2}], "energies_looked_at_eV": [-1.0, 3.1]}}, "run_times": ["PBEsol relaxation of a doped cell in VASP, 6 runs (64 atoms): 223 to 365 s each on 8 vCPUs (AMD EPYC, Intel Xeon).", "r²SCAN relaxation of a doped cell in VASP, 2 runs (64 atoms): 614 to 655 s each on 16 vCPUs (Intel Xeon).", "r²SCAN relaxation of a doped cell in VASP (64 atoms): 660 s on 32 vCPUs (Intel Xeon).", "r²SCAN relaxation of a doped cell in VASP (32 atoms): 180 s on 8 vCPUs (AMD EPYC).", "r²SCAN bands of the doped cell in VASP (32 atoms): 461 s on 8 vCPUs (AMD EPYC).", "r²SCAN stress of the doped cell in VASP (32 atoms): 381 s on 8 vCPUs (AMD EPYC).", "r²SCAN stress of the undoped cell in VASP (32 atoms): 295 s on 8 vCPUs (AMD EPYC).", "r²SCAN bands of the undoped cell in VASP (32 atoms): 293 s on 16 vCPUs (AMD EPYC).", "r²SCAN bands of the undoped cell with carriers in a uniform background in VASP (32 atoms): 284 s on 16 vCPUs (AMD EPYC).", "TASK bands of the doped cell in VASP (32 atoms): 395 s on 8 vCPUs (AMD EPYC).", "TASK bands of the undoped cell in VASP (32 atoms): 493 s on 8 vCPUs (AMD EPYC).", "LAK bands of the doped cell in VASP (32 atoms): 505 s on 8 vCPUs (AMD EPYC).", "LAK bands of the undoped cell in VASP (32 atoms): 402 s on 8 vCPUs (AMD EPYC).", "HSE06 bands of the doped cell in VASP (32 atoms): 511 s on 16 vCPUs (AMD EPYC).", "HSE06 bands of the undoped cell in VASP (32 atoms): 517 s on 16 vCPUs (AMD EPYC).", "HSE06 bands of the undoped cell with carriers in a uniform background in VASP (32 atoms): 551 s on 16 vCPUs (AMD EPYC)."]}